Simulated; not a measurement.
{"formula": "KInGe2O6", "space_group": "C2/c", "property": "large polarons", "method": {"name": "r²SCAN, by Fröhlich's model and Feynman's solution of it, from the band masses, the Born charges and the vibrations at Γ", "program": "dft", "known_error": "In our tests on six simple semiconductors and halides, the electrons' coupling lay within 20% of the value that follows from measurements in five (listed by Devreese, arXiv:cond-mat/0004497) and was half of it in CuCl (whose measured phonon we took from memory), and holes, edges of d or f bands and compounds of Pb, Bi or Po weren't tested."}, "notes": ["Spin–orbit coupling is left out. Where an edge is made of the levels of In, other than s levels, it can change that carrier's mass severalfold, and the other values change with the mass.", "Masses are in electron masses, at the polar phonons' energy from each band edge, and α is the Fröhlich coupling. The model leaves out short-range forces, which can trap a carrier whatever its α.", "Here k is in the reciprocal vectors of the cell that is given.", "The remaining notes are on the crystal's structure and ground state.", "The gap in r²SCAN is typically 20 to 30% too narrow, by our tests."], "values": {"electron_frohlich_coupling": 1.59, "electron_polaron_binding_meV": 101, "electron_polaron_mass_m_e": 0.46, "hole_frohlich_coupling": null, "hole_polaron_binding_meV": null, "hole_polaron_mass_m_e": null, "mean_longitudinal_polar_phonon_meV": 62}, "structure": {"cell": {"a": 10.346, "b": 9.529, "c": 5.636, "beta": 105.03}, "sites": [["K", "4e", 0, 0.1886, 0.25], ["In", "4e", 0, 0.6029, 0.25], ["Ge", "8f", 0.2148, 0.0893, 0.7892], ["O", "8f", 0.1103, 0.4284, 0.1302], ["O", "8f", 0.1493, 0.016, 0.0225], ["O", "8f", 0.1515, 0.2551, 0.7145]], "relaxed_in": "r²SCAN", "starting_structure": "a calculated one from the Materials Project"}, "ground_state": {"method": "r²SCAN", "program": "dft", "energy_above_hull_meV_per_atom": 0, "magnetic_order": "none"}, "notes_on_the_results": {"notes": ["ε∞ is 3.28 and ε₀ is 7.86, and 1/ε∞ − 1/ε₀, as a mean over directions, is 0.177. The longitudinal polar modes that screen most lie between 29 and 110 meV. One mean stands for them only roughly.", "Electrons, at Γ: the conductivity mass is 0.34, and α uses ⟨√m⟩² = 0.34. Summed over the polar modes, α is 1.59, and with a mean phonon of 62 meV the length √(ħ/2mω) is 13.3 Å. The polaron is bound by 101 meV, and its mass is 0.46.", "Holes, at the zone-boundary point k = (1, 0, 0): the conductivity mass is 5.9, and α uses ⟨√m⟩² = 13. Summed over the polar modes, α is 9.64, and with a mean phonon of 62 meV the length √(ħ/2mω) is 2.2 Å. The polaron is bound by 793 meV, and its mass is 830. By direction and band, the masses run from about 3.8 to 80 or more, so one mass stands for them only roughly. The polaron's binding and mass are unsure, since so strongly coupled a carrier may well trap itself and hop, which a large polaron's model doesn't describe. None of these numbers for the holes counts as a value, since in r²SCAN another valley at a point near k = (0.17, 0.56, 0.15), or a flat stretch of the band, lies within 0.05 eV of their edge, and the model leaves that out."]}, "run_times": {"this_property": ["r²SCAN DFPT Γ-point phonons, permittivity and Born charges with their ground state (20 atoms, 40 k-points, further k-points of its own for the field's response): 62 s on 16 vCPUs (Intel Xeon).", "r²SCAN single point with band energies, 2 runs (20 atoms, 40 k-points, bands at 105 k-points): 14 to 16 s each on 16 vCPUs (Intel Xeon).", "r²SCAN single point with band energies, 2 runs (20 atoms, 40 k-points, bands at 17 k-points): 16 s each on 4 vCPUs (Intel Xeon).", "Together these used 27 vCPU-minutes."]}}